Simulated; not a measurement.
{"formula": "V2O2F3", "space_group": "P-1", "property": "magnetic ground state among collinear orders", "method": {"name": "r²SCAN+U (U = 1 eV on V)", "program": "dft", "known_error": "On oxides and halides with a U in our tests, it told rightly whether a magnet has a net moment or is an antiferromagnet in 158 of 184, missed measured ordered moments by 0.3 μB on average, and gave an order to 10 of 11 that really have none. Its competing phases and elements may have used one too. Put on one zero, their energies agreed within 0.13 meV per atom in nine of ten, but about one magnetic run in fifty ended in another state."}, "notes": ["The moments are spins alone, and a site's is that within a sphere whose radius is about 0.4 of its atom's shortest bond.", "A label such as V1 counts that element's sites, in the structure's order.", "In our tests on five chlorides and bromides, the gap in r²SCAN with a U was up to 1.5 eV too narrow. We have tested no fluoride, whose gap may be several eV too narrow.", "With a U, an order of the d orbitals can distort a crystal far more than it really does."], "caution": "Some of these results are doubtful; see the notes after them.", "values": {"magnetic_order": "ferromagnetic", "kind_of_order_is_decided_in_this_method": true, "net_moment_μB_per_formula_unit": 3.0, "magnetisation_T": 0.46, "site_moments_μB": {"V1": 0.91, "V2": 1.46, "O1": -0.06, "O2": -0.1}, "list_of_orders": [{"order": "parallel spins", "energy_meV_per_magnetic_atom": 0}, {"order": "spins opposed in none of the V–V pairs at 2.96 Å, none at 3.46 Å, none at 3.67 Å and all at 3.69 Å", "energy_meV_per_magnetic_atom": 1.4}, {"order": "spins opposed in half of the V–V pairs at 2.96 Å, 1/4 at 3.46 Å, all at 3.67 Å and none at 3.69 Å", "energy_meV_per_magnetic_atom": 29}, {"order": "spins opposed in half of the V–V pairs at 2.96 Å, 1/4 at 3.46 Å, all at 3.67 Å and all at 3.69 Å", "energy_meV_per_magnetic_atom": 30}]}, "structure": {"cell": {"a": 4.674, "b": 5.355, "c": 6.579, "alpha": 102.29, "beta": 109.56, "gamma": 90.17}, "sites": [["V", "2i", 0.0643, 0.2159, 0.1902], ["V", "2i", 0.3929, 0.2809, 0.7957], ["O", "2i", 0.1298, 0.1216, 0.9091], ["O", "2i", 0.2635, 0.6239, 0.9031], ["F", "2i", 0.0907, 0.241, 0.4927], ["F", "2i", 0.3359, 0.5304, 0.2997], ["F", "2i", 0.4531, 0.0405, 0.2932]], "relaxed_in": "r²SCAN+U (U = 1 eV on V)", "starting_structure": "a guess, made by putting other elements into another crystal's structure, and relaxing or resizing it with learned potentials"}, "ground_state": {"method": "r²SCAN+U", "program": "dft", "energy_above_hull_meV_per_atom": 8}, "notes_on_the_results": {"notes": ["By their coarse meshes of k-points, the list's energies can be several meV off.", "The crystal's relaxation began in space group C2/c with 14 atoms in the primitive cell, and didn't keep that symmetry.", "The pairs that F bridges at over 140° are V–F–V at 3.70 Å (142°).", "This is the lowest state found from 29 collinear starts. The list's distances and energies, per V, are from rougher runs with fewer k-points, on one structure close to the final one. With the two compared states relaxed and with the full k-points, the best other state (spins opposed in all of the pairs at 2.96 Å, half at 3.46 Å, none at 3.67 Å and all at 3.69 Å) lies 17.6 meV per V higher. The list leaves out further states, from +42 up. In the list, the states at 0 and +1.4 are metals.", "Parallel spins gain 17.6 meV per V by a distortion that changes the crystal's symmetry, to which an opposed order led.", "Another order, which lay 1.4 meV per V above parallel spins in the rougher runs, has no final run on this state's structure. So their lead may be smaller.", "The electrons with a U may settle in several states, and this is the lowest that a search found in this cell. The orbitals with a U have less symmetry than the starting structure, and the atoms were free to follow. A run that starts from free atoms' orbitals, with high parallel spins, ends instead in a metal. That lies 4 meV per atom above the lowest state that a search of the orbitals finds, with both on a starting guess that a learned potential had relaxed and DFT hadn't."]}}